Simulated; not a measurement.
{"material": "amorphous LaPO₄ on 4H-SiC", "family": "amorphous insulators on GaN and silicon carbide", "design": {"channel": "4H-SiC", "host": "La", "guest": "P", "share": 0.5, "nitrogen": 0}, "what": "one periodic stack of amorphous LaPO₄ and 4H-SiC(0001), with two interfaces", "formula": "La16C120H24O76P16Si120", "method": "Quenched from the melt with the learned potential PET-MAD, and partly relaxed in r²SCAN with the channel's inner planes held. The barriers use this stack's line-up, HSE06 edges for the channel, and dielectric-dependent PBE0 edges for the vibrating glass. The channel is two mirrored halves, whose backs are capped with hydrogen and face each other across a gap.", "check_against_measurements": {"summary": "Barriers for holes were compared with 18 photoemission values from three groups, mostly of simple oxides on GaN. A change of insulator within one group's values was 0.63 eV off, against 1.03 eV for predicting no change, but among the metal oxides alone it was hardly better than predicting no change. Barriers for electrons failed the same check (1.6 eV off, no better than no change), and oxynitrides, the interface's own dipole and the other properties are unchecked.", "properties": {"barrier for holes": {"bar": "missed, with an error in a change of 0.63 eV, where 0.5 was allowed and predicting no change gives 1.03", "least_change_taken_as_resolved": "0.65 eV"}}, "failed": {"barrier for electrons": "an error in a change of 1.63 eV, against a bar of 0.50 and 1.60 for predicting no change"}}, "known_limit": "Against 12 measured cases on GaN and SiC, ten of this method's conduction edges were within about 0.8 eV, as often high as low. MgO's was about 3 eV too low, and that of an oxide of Al and Ti 1.5 eV too high. So a change in the barrier for electrons between insulators was no better than predicting none.", "caveats": ["By our own rule, a cell is partly crystallised if its cations' strongest Bragg peak is over half a perfect crystal's. Glassy ones have 0.15 to 0.4 of it, and some lie between.", "The hybrid's gaps of these glasses can miss those of real films by about 2 eV either way. Silica's is 9.9 eV against a measured 8.9 (Afanas'ev and Stesmans, 2000), and MgO's barriers on GaN are 2.3 eV for holes and 0.1 for electrons, against a measured 1.2 and 2.8 (Supardan and colleagues, 2019)."], "quench_ps": 13.8, "partly_crystallised": false, "strongest_bragg_peak_of_the_cations": 0.301, "barriers_ev": {"electrons": 3.008, "holes": 1.35}, "r2scan_gap_at_one_k_point_ev": 2.569, "largest_force_left_ev_angstrom": 0.218, "structure_from_learned_potential": {"lattice_angstrom": [[9.228, 5.328, 0.0], [-9.228, 5.328, 0.0], [0.0, 0.0, 45.855]], "sites_fractional": [["Si", 0.0001, 0.5016, 0.5992], ["Si", 0.1671, 0.8365, 0.5974], ["Si", 0.9976, 0.9964, 0.5988], ["Si", 0.169, 0.3284, 0.5992], ["Si", 0.3288, 0.6689, 0.6006], ["Si", 0.3317, 0.169, 0.5977], ["Si", 0.505, 0.5068, 0.5961], ["Si", 0.6671, 0.8338, 0.596], ["Si", 0.5036, 0.0065, 0.5972], ["Si", 0.6678, 0.3331, 0.596], ["Si", 0.8323, 0.6695, 0.5962], ["Si", 0.832, 0.1677, 0.5962], ["C", 0.1664, 0.6675, 0.5846], ["C", 0.3366, 0.0049, 0.5844], ["C", 0.1652, 0.1644, 0.584], ["C", 0.333, 0.5019, 0.5861], ["C", 0.4979, 0.8345, 0.5858], ["C", 0.5005, 0.336, 0.5846], ["C", 0.6679, 0.6697, 0.5819], ["C", 0.8327, 0.0012, 0.5842], ["C", 0.6677, 0.1685, 0.5821], ["C", 0.833, 0.5017, 0.5845], ["C", 0.9988, 0.8325, 0.5834], ["C", 0.0033, 0.3339, 0.5856], ["Si", 0.1667, 0.6665, 0.5432], ["Si", 0.334, 0.0012, 0.5428], ["Si", 0.1661, 0.166, 0.5428], ["Si", 0.3326, 0.5005, 0.5434], ["Si", 0.4989, 0.8332, 0.5431], ["Si", 0.4999, 0.3336, 0.5426], ["Si", 0.6672, 0.6673, 0.5416], ["Si", 0.8334, 0.0002, 0.5427], ["Si", 0.6666, 0.1667, 0.5417], ["Si", 0.8337, 0.5006, 0.5427], ["Si", 0.9996, 0.8331, 0.5426], ["Si", 0.0012, 0.3335, 0.5433], ["C", 0.1667, 0.5, 0.5291], ["C", 0.3333, 0.8333, 0.5291], ["C", 0.1667, 1.0, 0.5291], ["C", 0.3333, 0.3333, 0.5291], ["C", 0.5, 0.6667, 0.5291], ["C", 0.5, 0.1667, 0.5291], ["C", 0.6667, 0.5, 0.5291], ["C", 0.8333, 0.8333, 0.5291], ["C", 0.6667, 1.0, 0.5291], ["C", 0.8333, 0.3333, 0.5291], ["C", 0.0, 0.6667, 0.5291], ["C", 0.0, 0.1667, 0.5291], ["Si", 0.1667, 0.5, 0.4878], ["Si", 0.3333, 0.8333, 0.4878], ["Si", 0.1667, 1.0, 0.4878], ["Si", 0.3333, 0.3333, 0.4878], ["Si", 0.5, 0.6667, 0.4878], ["Si", 0.5, 0.1667, 0.4878], ["Si", 0.6667, 0.5, 0.4878], ["Si", 0.8333, 0.8333, 0.4878], ["Si", 0.6667, 1.0, 0.4878], ["Si", 0.8333, 0.3333, 0.4878], ["Si", 0.0, 0.6667, 0.4878], ["Si", 0.0, 0.1667, 0.4878], ["C", 0.1667, 0.6667, 0.4741], ["C", 0.3333, 0.0, 0.4741], ["C", 0.1667, 0.1667, 0.4741], ["C", 0.3333, 0.5, 0.4741], ["C", 0.5, 0.8333, 0.4741], ["C", 0.5, 0.3333, 0.4741], ["C", 0.6667, 0.6667, 0.4741], ["C", 0.8333, 0.0, 0.4741], ["C", 0.6667, 0.1667, 0.4741], ["C", 0.8333, 0.5, 0.4741], ["C", 0.0, 0.8333, 0.4741], ["C", 0.0, 0.3333, 0.4741], ["Si", 0.1667, 0.6667, 0.4329], ["Si", 0.3333, 0.0, 0.4329], ["Si", 0.1667, 0.1667, 0.4329], ["Si", 0.3333, 0.5, 0.4329], ["Si", 0.5, 0.8333, 0.4329], ["Si", 0.5, 0.3333, 0.4329], ["Si", 0.6667, 0.6667, 0.4329], ["Si", 0.8333, 0.0, 0.4329], ["Si", 0.6667, 0.1667, 0.4329], ["Si", 0.8333, 0.5, 0.4329], ["Si", 0.0, 0.8333, 0.4329], ["Si", 0.0, 0.3333, 0.4329], ["C", 1.0, 0.5, 0.4193], ["C", 0.1667, 0.8333, 0.4193], ["C", 0.0, 0.0, 0.4193], ["C", 0.1667, 0.3333, 0.4193], ["C", 0.3333, 0.6667, 0.4193], ["C", 0.3333, 0.1667, 0.4193], ["C", 0.5, 0.5, 0.4193], ["C", 0.6667, 0.8333, 0.4193], ["C", 0.5, 1.0, 0.4193], ["C", 0.6667, 0.3333, 0.4193], ["C", 0.8333, 0.6667, 0.4193], ["C", 0.8333, 0.1667, 0.4193], ["Si", 1.0, 0.5, 0.378], ["Si", 0.1667, 0.8333, 0.378], ["Si", 0.0, 0.0, 0.378], ["Si", 0.1667, 0.3333, 0.378], ["Si", 0.3333, 0.6667, 0.378], ["Si", 0.3333, 0.1667, 0.378], ["Si", 0.5, 0.5, 0.378], ["Si", 0.6667, 0.8333, 0.378], ["Si", 0.5, 1.0, 0.378], ["Si", 0.6667, 0.3333, 0.378], ["Si", 0.8333, 0.6667, 0.378], ["Si", 0.8333, 0.1667, 0.378], ["C", 0.1667, 0.6667, 0.3642], ["C", 0.3333, 0.0, 0.3642], ["C", 0.1667, 0.1667, 0.3642], ["C", 0.3333, 0.5, 0.3642], ["C", 0.5, 0.8333, 0.3642], ["C", 0.5, 0.3333, 0.3642], ["C", 0.6667, 0.6667, 0.3642], ["C", 0.8333, 0.0, 0.3642], ["C", 0.6667, 0.1667, 0.3642], ["C", 0.8333, 0.5, 0.3642], ["C", 0.0, 0.8333, 0.3642], ["C", 0.0, 0.3333, 0.3642], ["H", 0.1667, 0.6667, 0.3409], ["H", 0.3333, 0.0, 0.3409], ["H", 0.1667, 0.1667, 0.3409], ["H", 0.3333, 0.5, 0.3409], ["H", 0.5, 0.8333, 0.3409], ["H", 0.5, 0.3333, 0.3409], ["H", 0.6667, 0.6667, 0.3409], ["H", 0.8333, 0.0, 0.3409], ["H", 0.6667, 0.1667, 0.3409], ["H", 0.8333, 0.5, 0.3409], ["H", 0.0, 0.8333, 0.3409], ["H", 0.0, 0.3333, 0.3409], ["Si", 0.0004, 0.5004, 0.0025], ["Si", 0.1621, 0.8327, 0.9982], ["Si", 0.0007, 0.0017, 0.9986], ["Si", 0.1681, 0.3355, 0.0028], ["Si", 0.3327, 0.6652, 0.9985], ["Si", 0.3357, 0.1672, 0.0017], ["Si", 0.4995, 0.4997, 0.0004], ["Si", 0.664, 0.8365, 0.9986], ["Si", 0.4977, 1.0, 0.0022], ["Si", 0.6633, 0.3321, 0.0013], ["Si", 0.83, 0.6722, 0.9975], ["Si", 0.8377, 0.1701, 0.0023], ["C", 0.1666, 0.6679, 0.013], ["C", 0.3303, 0.9983, 0.0139], ["C", 0.1687, 0.168, 0.0131], ["C", 0.3334, 0.5013, 0.0141], ["C", 0.4971, 0.8333, 0.0132], ["C", 0.5001, 0.3332, 0.0148], ["C", 0.665, 0.6697, 0.0131], ["C", 0.8337, 0.0018, 0.013], ["C", 0.6684, 0.1674, 0.0139], ["C", 0.8314, 0.5015, 0.0118], ["C", 0.9984, 0.8344, 0.013], ["C", 0.0007, 0.3347, 0.0157], ["Si", 0.167, 0.6674, 0.0547], ["Si", 0.332, 0.999, 0.0552], ["Si", 0.1671, 0.1665, 0.055], ["Si", 0.3337, 0.5008, 0.0552], ["Si", 0.4993, 0.8327, 0.0548], ["Si", 0.5, 0.3335, 0.0556], ["Si", 0.6669, 0.6679, 0.0544], ["Si", 0.8332, 0.9996, 0.0547], ["Si", 0.6671, 0.1667, 0.0556], ["Si", 0.8328, 0.501, 0.0546], ["Si", 0.9994, 0.8334, 0.0542], ["Si", 0.0001, 0.3335, 0.0563], ["C", 0.1667, 0.5, 0.0685], ["C", 0.3333, 0.8333, 0.0685], ["C", 0.1667, 1.0, 0.0685], ["C", 0.3333, 0.3333, 0.0685], ["C", 0.5, 0.6667, 0.0685], ["C", 0.5, 0.1667, 0.0685], ["C", 0.6667, 0.5, 0.0685], ["C", 0.8333, 0.8333, 0.0685], ["C", 0.6667, 1.0, 0.0685], ["C", 0.8333, 0.3333, 0.0685], ["C", 0.0, 0.6667, 0.0685], ["C", 0.0, 0.1667, 0.0685], ["Si", 0.1667, 0.5, 0.1098], ["Si", 0.3333, 0.8333, 0.1098], ["Si", 0.1667, 1.0, 0.1098], ["Si", 0.3333, 0.3333, 0.1098], ["Si", 0.5, 0.6667, 0.1098], ["Si", 0.5, 0.1667, 0.1098], ["Si", 0.6667, 0.5, 0.1098], ["Si", 0.8333, 0.8333, 0.1098], ["Si", 0.6667, 1.0, 0.1098], ["Si", 0.8333, 0.3333, 0.1098], ["Si", 0.0, 0.6667, 0.1098], ["Si", 0.0, 0.1667, 0.1098], ["C", 0.1667, 0.6667, 0.1236], ["C", 0.3333, 0.0, 0.1236], ["C", 0.1667, 0.1667, 0.1236], ["C", 0.3333, 0.5, 0.1236], ["C", 0.5, 0.8333, 0.1236], ["C", 0.5, 0.3333, 0.1236], ["C", 0.6667, 0.6667, 0.1236], ["C", 0.8333, 0.0, 0.1236], ["C", 0.6667, 0.1667, 0.1236], ["C", 0.8333, 0.5, 0.1236], ["C", 0.0, 0.8333, 0.1236], ["C", 0.0, 0.3333, 0.1236], ["Si", 0.1667, 0.6667, 0.1647], ["Si", 0.3333, 0.0, 0.1647], ["Si", 0.1667, 0.1667, 0.1647], ["Si", 0.3333, 0.5, 0.1647], ["Si", 0.5, 0.8333, 0.1647], ["Si", 0.5, 0.3333, 0.1647], ["Si", 0.6667, 0.6667, 0.1647], ["Si", 0.8333, 0.0, 0.1647], ["Si", 0.6667, 0.1667, 0.1647], ["Si", 0.8333, 0.5, 0.1647], ["Si", 0.0, 0.8333, 0.1647], ["Si", 0.0, 0.3333, 0.1647], ["C", 1.0, 0.5, 0.1783], ["C", 0.1667, 0.8333, 0.1783], ["C", 0.0, 0.0, 0.1783], ["C", 0.1667, 0.3333, 0.1783], ["C", 0.3333, 0.6667, 0.1783], ["C", 0.3333, 0.1667, 0.1783], ["C", 0.5, 0.5, 0.1783], ["C", 0.6667, 0.8333, 0.1783], ["C", 0.5, 1.0, 0.1783], ["C", 0.6667, 0.3333, 0.1783], ["C", 0.8333, 0.6667, 0.1783], ["C", 0.8333, 0.1667, 0.1783], ["Si", 1.0, 0.5, 0.2196], ["Si", 0.1667, 0.8333, 0.2196], ["Si", 0.0, 0.0, 0.2196], ["Si", 0.1667, 0.3333, 0.2196], ["Si", 0.3333, 0.6667, 0.2196], ["Si", 0.3333, 0.1667, 0.2196], ["Si", 0.5, 0.5, 0.2196], ["Si", 0.6667, 0.8333, 0.2196], ["Si", 0.5, 1.0, 0.2196], ["Si", 0.6667, 0.3333, 0.2196], ["Si", 0.8333, 0.6667, 0.2196], ["Si", 0.8333, 0.1667, 0.2196], ["C", 0.1667, 0.6667, 0.2334], ["C", 0.3333, 0.0, 0.2334], ["C", 0.1667, 0.1667, 0.2334], ["C", 0.3333, 0.5, 0.2334], ["C", 0.5, 0.8333, 0.2334], ["C", 0.5, 0.3333, 0.2334], ["C", 0.6667, 0.6667, 0.2334], ["C", 0.8333, 0.0, 0.2334], ["C", 0.6667, 0.1667, 0.2334], ["C", 0.8333, 0.5, 0.2334], ["C", 0.0, 0.8333, 0.2334], ["C", 0.0, 0.3333, 0.2334], ["H", 0.1667, 0.6667, 0.2567], ["H", 0.3333, 0.0, 0.2567], ["H", 0.1667, 0.1667, 0.2567], ["H", 0.3333, 0.5, 0.2567], ["H", 0.5, 0.8333, 0.2567], ["H", 0.5, 0.3333, 0.2567], ["H", 0.6667, 0.6667, 0.2567], ["H", 0.8333, 0.0, 0.2567], ["H", 0.6667, 0.1667, 0.2567], ["H", 0.8333, 0.5, 0.2567], ["H", 0.0, 0.8333, 0.2567], ["H", 0.0, 0.3333, 0.2567], ["O", 0.4534, 0.8059, 0.9078], ["O", 0.1866, 0.7251, 0.6778], ["O", 0.6552, 0.8508, 0.9635], ["O", 0.6409, 0.1158, 0.8745], ["O", 0.6425, 0.7034, 0.8191], ["O", 0.5678, 0.355, 0.8638], ["O", 0.3314, 0.6568, 0.9632], ["P", 0.3788, 0.2494, 0.7744], ["La", 0.4285, 0.1005, 0.8451], ["O", 0.3312, 0.1861, 0.6341], ["P", 0.5279, 0.9786, 0.7782], ["O", 0.6409, 0.6063, 0.8766], ["P", 0.0787, 0.5216, 0.8071], ["O", 0.0309, 0.3622, 0.9205], ["O", 0.1564, 0.445, 0.8215], ["O", 0.3118, 0.8613, 0.873], ["O", 0.1673, 0.1366, 0.6777], ["O", 0.6934, 0.196, 0.6778], ["O", 0.5363, 0.5362, 0.632], ["O", 0.806, 0.6725, 0.6334], ["O", 0.4315, 0.9517, 0.8058], ["La", 0.7248, 0.3942, 0.7685], ["O", 0.067, 0.6224, 0.8296], ["P", 0.7459, 0.6876, 0.7973], ["O", 0.3612, 0.1636, 0.9649], ["O", 0.4031, 0.4173, 0.8957], ["O", 0.6479, 0.6027, 0.7719], ["O", 0.4099, 0.4529, 0.8435], ["P", 0.9279, 0.7324, 0.7277], ["O", 0.4228, 0.9308, 0.7526], ["La", 0.9705, 0.4675, 0.6822], ["O", 0.1741, 0.958, 0.8258], ["O", 0.8264, 0.7943, 0.728], ["O", 0.8673, 0.2035, 0.964], ["O", 0.25, 0.0969, 0.7702], ["O", 0.9908, 0.4969, 0.6339], ["O", 0.006, 0.4747, 0.9655], ["La", 0.9552, 0.8518, 0.9269], ["O", 0.666, 0.8085, 0.6321], ["La", 0.7442, 0.8676, 0.8567], ["La", 0.8734, 0.5681, 0.8604], ["O", 0.9893, 0.9841, 0.6332], ["O", 0.2575, 0.6034, 0.8817], ["O", 0.975, 0.8725, 0.864], ["O", 0.4155, 0.6004, 0.7407], ["O", 0.7784, 0.1048, 0.8323], ["O", 0.4854, 0.7784, 0.8535], ["O", 0.7969, 0.5904, 0.812], ["P", 0.9181, 0.2316, 0.7286], ["O", 0.1843, 0.3114, 0.6354], ["O", 0.3243, 0.6726, 0.6366], ["La", 0.1751, 0.6776, 0.9271], ["O", 0.0868, 0.8601, 0.7269], ["O", 0.0205, 0.084, 0.8323], ["O", 0.4749, 0.2569, 0.8007], ["La", 0.6797, 0.0196, 0.9232], ["O", 0.9812, 0.6656, 0.905], ["La", 0.6068, 0.8012, 0.721], ["P", 0.0127, 0.3402, 0.9524], ["O", 0.0058, 0.2727, 0.7003], ["O", 0.5027, 0.0288, 0.9655], ["O", 0.316, 0.3515, 0.7787], ["O", 0.2338, 0.5296, 0.6839], ["P", 0.6664, 0.6739, 0.6459], ["O", 0.8819, 0.345, 0.8607], ["O", 0.7443, 0.8549, 0.9085], ["P", 0.3022, 0.6844, 0.6712], ["O", 0.9032, 0.6421, 0.6995], ["O", 0.1575, 0.8277, 0.9627], ["O", 0.8022, 0.0714, 0.7329], ["O", 0.4503, 0.7877, 0.6834], ["O", 0.9302, 0.4081, 0.7957], ["P", 0.2651, 0.2531, 0.6563], ["O", 0.1874, 0.621, 0.7835], ["O", 0.2097, 0.1188, 0.8677], ["O", 0.6352, 0.3005, 0.9649], ["La", 0.4098, 0.5937, 0.7923], ["O", 0.1753, 0.853, 0.6316], ["P", 0.6723, 0.1744, 0.6462], ["O", 0.6646, 0.6812, 0.6779], ["La", 0.1812, 0.8539, 0.7749], ["O", 0.8711, 0.8432, 0.7923], ["O", 0.5046, 0.1512, 0.9201], ["La", 0.1697, 0.3452, 0.8653], ["O", 0.5333, 0.0372, 0.6337], ["La", 0.2759, 0.3814, 0.7203], ["P", 0.3779, 0.7644, 0.8763], ["O", 0.805, 0.1679, 0.6323], ["O", 0.9204, 0.6421, 0.7547], ["La", 0.0652, 0.8799, 0.6694], ["O", 0.8245, 0.6801, 0.9625], ["O", 0.4769, 0.3045, 0.7473], ["O", 0.6686, 0.3089, 0.6322], ["O", 0.0046, 0.0124, 0.9638], ["La", 0.8715, 0.077, 0.7859], ["P", 0.5065, 0.4562, 0.8688], ["P", 0.0938, 0.0057, 0.8466], ["O", 0.6002, 0.881, 0.7789], ["La", 0.5318, 0.6333, 0.9289], ["O", 0.8558, 0.3349, 0.7314], ["P", 0.4965, 0.1653, 0.9518], ["P", 0.7951, 0.1805, 0.8617], ["O", 0.1419, 0.3341, 0.9663], ["O", 0.8735, 0.1266, 0.8828], ["O", 0.3796, 0.3746, 0.674], ["O", 0.6566, 0.1349, 0.7785], ["O", 0.4915, 0.4852, 0.9657], ["O", 0.0317, 0.2615, 0.7532]]}, "structure_after_r2scan": {"lattice_angstrom": [[9.228, 5.328, 0.0], [-9.228, 5.328, 0.0], [0.0, 0.0, 45.855]], "sites_fractional": [["Si", 0.0005, 0.5004, 0.5995], ["Si", 0.1678, 0.8348, 0.5974], ["Si", 0.9985, 0.995, 0.599], ["Si", 0.17, 0.3272, 0.5994], ["Si", 0.3297, 0.6668, 0.6007], ["Si", 0.3323, 0.1678, 0.5975], ["Si", 0.5055, 0.5054, 0.5962], ["Si", 0.6677, 0.8326, 0.5962], ["Si", 0.5036, 0.0048, 0.5973], ["Si", 0.668, 0.3319, 0.5959], ["Si", 0.8331, 0.6682, 0.5961], ["Si", 0.8323, 0.1666, 0.5964], ["C", 0.1672, 0.6661, 0.5847], ["C", 0.337, 0.0037, 0.5843], ["C", 0.1657, 0.1635, 0.5839], ["C", 0.3336, 0.5006, 0.586], ["C", 0.4986, 0.8333, 0.5858], ["C", 0.5011, 0.335, 0.5844], ["C", 0.6684, 0.6686, 0.5817], ["C", 0.8332, 0.0003, 0.5843], ["C", 0.6678, 0.1672, 0.582], ["C", 0.8335, 0.5004, 0.5844], ["C", 0.9996, 0.8314, 0.5833], ["C", 0.0038, 0.3327, 0.5857], ["Si", 0.1667, 0.6661, 0.5435], ["Si", 0.3341, 0.0009, 0.543], ["Si", 0.166, 0.1657, 0.543], ["Si", 0.3326, 0.5001, 0.5436], ["Si", 0.499, 0.8331, 0.5434], ["Si", 0.5, 0.3335, 0.5427], ["Si", 0.6673, 0.6671, 0.5417], ["Si", 0.8336, 0.0, 0.5429], ["Si", 0.6666, 0.1664, 0.5418], ["Si", 0.8338, 0.5005, 0.5429], ["Si", 0.9998, 0.8328, 0.5427], ["Si", 0.0014, 0.3333, 0.5435], ["C", 0.1667, 0.5, 0.5291], ["C", 0.3333, 0.8333, 0.5291], ["C", 0.1667, 1.0, 0.5291], ["C", 0.3333, 0.3333, 0.5291], ["C", 0.5, 0.6667, 0.5291], ["C", 0.5, 0.1667, 0.5291], ["C", 0.6667, 0.5, 0.5291], ["C", 0.8333, 0.8333, 0.5291], ["C", 0.6667, 1.0, 0.5291], ["C", 0.8333, 0.3333, 0.5291], ["C", 0.0, 0.6667, 0.5291], ["C", 0.0, 0.1667, 0.5291], ["Si", 0.1667, 0.5, 0.4878], ["Si", 0.3333, 0.8333, 0.4878], ["Si", 0.1667, 1.0, 0.4878], ["Si", 0.3333, 0.3333, 0.4878], ["Si", 0.5, 0.6667, 0.4878], ["Si", 0.5, 0.1667, 0.4878], ["Si", 0.6667, 0.5, 0.4878], ["Si", 0.8333, 0.8333, 0.4878], ["Si", 0.6667, 1.0, 0.4878], ["Si", 0.8333, 0.3333, 0.4878], ["Si", 0.0, 0.6667, 0.4878], ["Si", 0.0, 0.1667, 0.4878], ["C", 0.1667, 0.6667, 0.4741], ["C", 0.3333, 0.0, 0.4741], ["C", 0.1667, 0.1667, 0.4741], ["C", 0.3333, 0.5, 0.4741], ["C", 0.5, 0.8333, 0.4741], ["C", 0.5, 0.3333, 0.4741], ["C", 0.6667, 0.6667, 0.4741], ["C", 0.8333, 0.0, 0.4741], ["C", 0.6667, 0.1667, 0.4741], ["C", 0.8333, 0.5, 0.4741], ["C", 0.0, 0.8333, 0.4741], ["C", 0.0, 0.3333, 0.4741], ["Si", 0.1667, 0.6667, 0.4329], ["Si", 0.3333, 0.0, 0.4329], ["Si", 0.1667, 0.1667, 0.4329], ["Si", 0.3333, 0.5, 0.4329], ["Si", 0.5, 0.8333, 0.4329], ["Si", 0.5, 0.3333, 0.4329], ["Si", 0.6667, 0.6667, 0.4329], ["Si", 0.8333, 0.0, 0.4329], ["Si", 0.6667, 0.1667, 0.4329], ["Si", 0.8333, 0.5, 0.4329], ["Si", 0.0, 0.8333, 0.4329], ["Si", 0.0, 0.3333, 0.4329], ["C", 1.0, 0.5, 0.4193], ["C", 0.1667, 0.8333, 0.4193], ["C", 0.0, 0.0, 0.4193], ["C", 0.1667, 0.3333, 0.4193], ["C", 0.3333, 0.6667, 0.4193], ["C", 0.3333, 0.1667, 0.4193], ["C", 0.5, 0.5, 0.4193], ["C", 0.6667, 0.8333, 0.4193], ["C", 0.5, 1.0, 0.4193], ["C", 0.6667, 0.3333, 0.4193], ["C", 0.8333, 0.6667, 0.4193], ["C", 0.8333, 0.1667, 0.4193], ["Si", 1.0, 0.5, 0.378], ["Si", 0.1667, 0.8333, 0.378], ["Si", 0.0, 0.0, 0.378], ["Si", 0.1667, 0.3333, 0.378], ["Si", 0.3333, 0.6667, 0.378], ["Si", 0.3333, 0.1667, 0.378], ["Si", 0.5, 0.5, 0.378], ["Si", 0.6667, 0.8333, 0.378], ["Si", 0.5, 1.0, 0.378], ["Si", 0.6667, 0.3333, 0.378], ["Si", 0.8333, 0.6667, 0.378], ["Si", 0.8333, 0.1667, 0.378], ["C", 0.1667, 0.6667, 0.3642], ["C", 0.3333, 0.0, 0.3642], ["C", 0.1667, 0.1667, 0.3642], ["C", 0.3333, 0.5, 0.3642], ["C", 0.5, 0.8333, 0.3642], ["C", 0.5, 0.3333, 0.3642], ["C", 0.6667, 0.6667, 0.3642], ["C", 0.8333, 0.0, 0.3642], ["C", 0.6667, 0.1667, 0.3642], ["C", 0.8333, 0.5, 0.3642], ["C", 0.0, 0.8333, 0.3642], ["C", 0.0, 0.3333, 0.3642], ["H", 0.1667, 0.6667, 0.3409], ["H", 0.3333, 0.0, 0.3409], ["H", 0.1667, 0.1667, 0.3409], ["H", 0.3333, 0.5, 0.3409], ["H", 0.5, 0.8333, 0.3409], ["H", 0.5, 0.3333, 0.3409], ["H", 0.6667, 0.6667, 0.3409], ["H", 0.8333, 0.0, 0.3409], ["H", 0.6667, 0.1667, 0.3409], ["H", 0.8333, 0.5, 0.3409], ["H", 0.0, 0.8333, 0.3409], ["H", 0.0, 0.3333, 0.3409], ["Si", 0.9999, 0.4992, 0.0022], ["Si", 0.1622, 0.8304, 0.9976], ["Si", 0.9997, 0.0004, 0.998], ["Si", 0.1677, 0.3344, 0.0025], ["Si", 0.3318, 0.6652, 0.9985], ["Si", 0.3356, 0.1656, 0.0011], ["Si", 0.496, 0.4963, 0.0006], ["Si", 0.6626, 0.8331, 0.9986], ["Si", 0.498, 0.9988, 0.0018], ["Si", 0.6624, 0.3309, 0.0009], ["Si", 0.8292, 0.6706, 0.9964], ["Si", 0.8365, 0.1684, 0.0022], ["C", 0.1652, 0.6664, 0.0132], ["C", 0.3302, 0.9968, 0.0137], ["C", 0.1684, 0.1668, 0.0129], ["C", 0.3319, 0.5004, 0.0143], ["C", 0.4973, 0.8329, 0.0133], ["C", 0.4994, 0.3313, 0.0149], ["C", 0.6641, 0.6669, 0.0129], ["C", 0.8326, 1.0, 0.0129], ["C", 0.6679, 0.1666, 0.0139], ["C", 0.8309, 0.5003, 0.0115], ["C", 0.9979, 0.8329, 0.0123], ["C", 0.9999, 0.3333, 0.0156], ["Si", 0.1667, 0.6671, 0.0545], ["Si", 0.3319, 0.9985, 0.0549], ["Si", 0.1674, 0.1663, 0.0547], ["Si", 0.3333, 0.5005, 0.055], ["Si", 0.4992, 0.8327, 0.0546], ["Si", 0.4999, 0.333, 0.0554], ["Si", 0.6667, 0.6673, 0.0541], ["Si", 0.833, 0.9993, 0.0545], ["Si", 0.667, 0.1664, 0.0553], ["Si", 0.8326, 0.5008, 0.0543], ["Si", 0.9992, 0.8329, 0.0538], ["Si", 0.0001, 0.3334, 0.0561], ["C", 0.1667, 0.5, 0.0685], ["C", 0.3333, 0.8333, 0.0685], ["C", 0.1667, 1.0, 0.0685], ["C", 0.3333, 0.3333, 0.0685], ["C", 0.5, 0.6667, 0.0685], ["C", 0.5, 0.1667, 0.0685], ["C", 0.6667, 0.5, 0.0685], ["C", 0.8333, 0.8333, 0.0685], ["C", 0.6667, 1.0, 0.0685], ["C", 0.8333, 0.3333, 0.0685], ["C", 0.0, 0.6667, 0.0685], ["C", 0.0, 0.1667, 0.0685], ["Si", 0.1667, 0.5, 0.1098], ["Si", 0.3333, 0.8333, 0.1098], ["Si", 0.1667, 1.0, 0.1098], ["Si", 0.3333, 0.3333, 0.1098], ["Si", 0.5, 0.6667, 0.1098], ["Si", 0.5, 0.1667, 0.1098], ["Si", 0.6667, 0.5, 0.1098], ["Si", 0.8333, 0.8333, 0.1098], ["Si", 0.6667, 1.0, 0.1098], ["Si", 0.8333, 0.3333, 0.1098], ["Si", 0.0, 0.6667, 0.1098], ["Si", 0.0, 0.1667, 0.1098], ["C", 0.1667, 0.6667, 0.1236], ["C", 0.3333, 0.0, 0.1236], ["C", 0.1667, 0.1667, 0.1236], ["C", 0.3333, 0.5, 0.1236], ["C", 0.5, 0.8333, 0.1236], ["C", 0.5, 0.3333, 0.1236], ["C", 0.6667, 0.6667, 0.1236], ["C", 0.8333, 0.0, 0.1236], ["C", 0.6667, 0.1667, 0.1236], ["C", 0.8333, 0.5, 0.1236], ["C", 0.0, 0.8333, 0.1236], ["C", 0.0, 0.3333, 0.1236], ["Si", 0.1667, 0.6667, 0.1647], ["Si", 0.3333, 0.0, 0.1647], ["Si", 0.1667, 0.1667, 0.1647], ["Si", 0.3333, 0.5, 0.1647], ["Si", 0.5, 0.8333, 0.1647], ["Si", 0.5, 0.3333, 0.1647], ["Si", 0.6667, 0.6667, 0.1647], ["Si", 0.8333, 0.0, 0.1647], ["Si", 0.6667, 0.1667, 0.1647], ["Si", 0.8333, 0.5, 0.1647], ["Si", 0.0, 0.8333, 0.1647], ["Si", 0.0, 0.3333, 0.1647], ["C", 1.0, 0.5, 0.1783], ["C", 0.1667, 0.8333, 0.1783], ["C", 0.0, 0.0, 0.1783], ["C", 0.1667, 0.3333, 0.1783], ["C", 0.3333, 0.6667, 0.1783], ["C", 0.3333, 0.1667, 0.1783], ["C", 0.5, 0.5, 0.1783], ["C", 0.6667, 0.8333, 0.1783], ["C", 0.5, 1.0, 0.1783], ["C", 0.6667, 0.3333, 0.1783], ["C", 0.8333, 0.6667, 0.1783], ["C", 0.8333, 0.1667, 0.1783], ["Si", 1.0, 0.5, 0.2196], ["Si", 0.1667, 0.8333, 0.2196], ["Si", 0.0, 0.0, 0.2196], ["Si", 0.1667, 0.3333, 0.2196], ["Si", 0.3333, 0.6667, 0.2196], ["Si", 0.3333, 0.1667, 0.2196], ["Si", 0.5, 0.5, 0.2196], ["Si", 0.6667, 0.8333, 0.2196], ["Si", 0.5, 1.0, 0.2196], ["Si", 0.6667, 0.3333, 0.2196], ["Si", 0.8333, 0.6667, 0.2196], ["Si", 0.8333, 0.1667, 0.2196], ["C", 0.1667, 0.6667, 0.2334], ["C", 0.3333, 0.0, 0.2334], ["C", 0.1667, 0.1667, 0.2334], ["C", 0.3333, 0.5, 0.2334], ["C", 0.5, 0.8333, 0.2334], ["C", 0.5, 0.3333, 0.2334], ["C", 0.6667, 0.6667, 0.2334], ["C", 0.8333, 0.0, 0.2334], ["C", 0.6667, 0.1667, 0.2334], ["C", 0.8333, 0.5, 0.2334], ["C", 0.0, 0.8333, 0.2334], ["C", 0.0, 0.3333, 0.2334], ["H", 0.1667, 0.6667, 0.2567], ["H", 0.3333, 0.0, 0.2567], ["H", 0.1667, 0.1667, 0.2567], ["H", 0.3333, 0.5, 0.2567], ["H", 0.5, 0.8333, 0.2567], ["H", 0.5, 0.3333, 0.2567], ["H", 0.6667, 0.6667, 0.2567], ["H", 0.8333, 0.0, 0.2567], ["H", 0.6667, 0.1667, 0.2567], ["H", 0.8333, 0.5, 0.2567], ["H", 0.0, 0.8333, 0.2567], ["H", 0.0, 0.3333, 0.2567], ["O", 0.5194, 0.7788, 0.8994], ["O", 0.1926, 0.7191, 0.6778], ["O", 0.6534, 0.8406, 0.9635], ["O", 0.6506, 0.0897, 0.8763], ["O", 0.6692, 0.6969, 0.8206], ["O", 0.5859, 0.3404, 0.8635], ["O", 0.3282, 0.6609, 0.9636], ["P", 0.3944, 0.2332, 0.7759], ["La", 0.4373, 0.0816, 0.8473], ["O", 0.3338, 0.1849, 0.6336], ["P", 0.5413, 0.966, 0.7797], ["O", 0.6556, 0.5902, 0.8767], ["P", 0.0936, 0.5034, 0.8099], ["O", 0.0279, 0.3569, 0.9206], ["O", 0.17, 0.4236, 0.8235], ["O", 0.335, 0.8364, 0.8801], ["O", 0.1699, 0.1317, 0.6771], ["O", 0.6926, 0.1954, 0.6778], ["O", 0.538, 0.5346, 0.632], ["O", 0.8074, 0.6709, 0.633], ["O", 0.4437, 0.9438, 0.8067], ["La", 0.7411, 0.3831, 0.7704], ["O", 0.0807, 0.599, 0.8335], ["P", 0.7682, 0.6807, 0.7977], ["O", 0.3618, 0.159, 0.9644], ["O", 0.4244, 0.3982, 0.8974], ["O", 0.6621, 0.5889, 0.7737], ["O", 0.4222, 0.4336, 0.8449], ["P", 0.935, 0.7214, 0.7276], ["O", 0.4385, 0.9144, 0.7535], ["La", 0.9759, 0.4584, 0.6827], ["O", 0.1864, 0.9428, 0.8277], ["O", 0.8287, 0.7766, 0.7283], ["O", 0.8656, 0.201, 0.964], ["O", 0.2667, 0.0806, 0.7707], ["O", 0.9899, 0.4941, 0.6341], ["O", 0.0044, 0.4721, 0.9653], ["La", 0.0044, 0.8727, 0.9253], ["O", 0.667, 0.8061, 0.6321], ["La", 0.7331, 0.847, 0.8598], ["La", 0.8818, 0.5563, 0.8611], ["O", 0.9905, 0.98, 0.6333], ["O", 0.2758, 0.5786, 0.8844], ["O", 0.9676, 0.8497, 0.8613], ["O", 0.4247, 0.5881, 0.7421], ["O", 0.7887, 0.0877, 0.8338], ["O", 0.4654, 0.7414, 0.8463], ["O", 0.8266, 0.5878, 0.8116], ["P", 0.9261, 0.2184, 0.7287], ["O", 0.1878, 0.3096, 0.6355], ["O", 0.3268, 0.6664, 0.6366], ["La", 0.1855, 0.6658, 0.9257], ["O", 0.0921, 0.8528, 0.7269], ["O", 0.0418, 0.0782, 0.8324], ["O", 0.4823, 0.2398, 0.8034], ["La", 0.698, 0.0028, 0.9246], ["O", 0.9935, 0.6636, 0.9057], ["La", 0.6123, 0.7925, 0.7225], ["P", 0.011, 0.3378, 0.9525], ["O", 0.011, 0.2607, 0.7001], ["O", 0.5069, 0.0274, 0.9649], ["O", 0.3309, 0.3361, 0.7782], ["O", 0.2368, 0.5205, 0.6837], ["P", 0.6685, 0.6721, 0.6459], ["O", 0.8819, 0.3277, 0.8617], ["O", 0.7897, 0.8544, 0.9113], ["P", 0.3066, 0.6761, 0.6716], ["O", 0.9125, 0.6357, 0.6987], ["O", 0.1593, 0.8237, 0.9622], ["O", 0.8112, 0.0582, 0.7329], ["O", 0.4554, 0.7762, 0.6836], ["O", 0.9466, 0.3916, 0.7975], ["P", 0.2681, 0.2502, 0.6563], ["O", 0.2018, 0.6066, 0.7866], ["O", 0.2027, 0.0843, 0.8721], ["O", 0.6346, 0.2994, 0.9644], ["La", 0.4272, 0.5789, 0.7949], ["O", 0.1768, 0.8494, 0.6316], ["P", 0.6718, 0.1736, 0.6462], ["O", 0.6705, 0.6794, 0.6778], ["La", 0.1923, 0.8385, 0.775], ["O", 0.8896, 0.8347, 0.7903], ["O", 0.5025, 0.1489, 0.9194], ["La", 0.1815, 0.3232, 0.8675], ["O", 0.533, 0.0359, 0.6337], ["La", 0.2842, 0.3709, 0.7221], ["P", 0.3953, 0.7337, 0.8754], ["O", 0.8039, 0.1662, 0.6323], ["O", 0.9336, 0.6286, 0.7536], ["La", 0.0689, 0.8758, 0.6698], ["O", 0.8209, 0.677, 0.9612], ["O", 0.4987, 0.2869, 0.7496], ["O", 0.6676, 0.3069, 0.6319], ["O", 0.0039, 0.0125, 0.9633], ["La", 0.8873, 0.0674, 0.7874], ["P", 0.5205, 0.4371, 0.8698], ["P", 0.0978, 0.986, 0.8473], ["O", 0.6135, 0.8684, 0.781], ["La", 0.5966, 0.621, 0.93], ["O", 0.8653, 0.3225, 0.7321], ["P", 0.4982, 0.1621, 0.9511], ["P", 0.8056, 0.1647, 0.8631], ["O", 0.1404, 0.332, 0.9661], ["O", 0.8902, 0.1166, 0.8838], ["O", 0.3834, 0.3693, 0.6742], ["O", 0.6704, 0.1219, 0.7793], ["O", 0.4809, 0.474, 0.9663], ["O", 0.0415, 0.2475, 0.7529]]}, "definitions": "The barrier for holes is the channel's valence edge less the insulator's, and that for electrons is the insulator's conduction edge less the channel's. By our own rule, the glass's valence edge passes over one filled level for every 20 anions, which in oxides usually puts it 0.2 to 0.7 eV under the highest, and with nitrogen can put it further. Its conduction edge passes over up to as many empty levels that are spread over fewer than ten atoms.", "run_times": ["r²SCAN and HSE06 on the channel's crystal (8 atoms): 8 s on 16 vCPUs (Intel Xeon).", "melt, quench and vibrations of the glass with PET-MAD, 6 runs (102 atoms): 2,076 to 2,611 s each on 4 vCPUs (AMD EPYC).", "r²SCAN relaxation of the glass in the DFT code, 6 runs (102 atoms): 250 to 768 s each on 16 vCPUs (AMD EPYC, Intel Xeon).", "levels of the glass in the DFT code, once with HSE06 and twice with dielectric-dependent PBE0, 6 runs (102 atoms): 249 to 305 s each on 16 vCPUs (AMD EPYC).", "melt and quench of the insulator on the channel with PET-MAD, 10 runs (276 atoms): 1,355 to 2,078 s each on 16 vCPUs (AMD EPYC).", "r²SCAN relaxation of the stack in the DFT code, 10 runs (372 atoms): 256 to 1,063 s each on 16 vCPUs (AMD EPYC, Intel Xeon)."]}